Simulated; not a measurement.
{"formula": "NiTiTeO6", "space_group": "P-31c", "property": "dielectric response", "method": {"name": "r²SCAN+U (U = 2.4 eV on Ni and 1.4 eV on Ti) finite displacements for the vibrations and the Born charges, by forces and Berry phases, and HSE06 perturbation theory for the electronic permittivity, at 0 K, in its magnetic order", "program": "dft", "known_error": "In our tests of this method on magnetic insulators in which HSE06 gave a value, most of them with a U, the electronic permittivity was typically 5% from the measured one (12 crystals, whose mean errors reached 10%), and the static one typically 7% (15, many measured at room temperature, whose mean errors reached 21%)."}, "notes": ["Perturbation theory here doesn't take r²SCAN with spin, so the electronic permittivity is HSE06's, on the same structure.", "The indices and the reflectance, at normal incidence, hold well below the gap and above the vibrations, and the polarisability is by Clausius and Mossotti's relation. A single permittivity is a mean over directions, and the single index and the reflectance follow from the mean electronic permittivity. The principal indices are listed lowest first, and the birefringence is their spread.", "Tensors have x along a and y in the plane of a and b, and a Born tensor is that of the atom at its site's listed position, with a row for each direction of the field.", "The listed frequencies are harmonic, at Γ and transverse, with each degenerate set given once. Stability away from Γ wasn't calculated.", "The values leave out spin–orbit coupling.", "The remaining notes are on the crystal's structure and ground state.", "In our tests on oxides of divalent Mn or Ni, the gap in r²SCAN with a U was mostly too narrow, by up to 1.8 eV.", "r²SCAN+U can choose the wrong magnetic order, or give one to a crystal that really has none."], "structure": {"cell": {"a": 5.072, "c": 8.847}, "sites": [["Ni", "2b", 0, 0, 0], ["Ti", "2c", "1/3", "2/3", 0.25], ["Te", "2d", "2/3", "1/3", 0.25], ["O", "12i", 0.0059, 0.3554, 0.6324]], "relaxed_in": "r²SCAN+U (U = 2.4 eV on Ni and 1.4 eV on Ti)", "starting_structure": "a calculated one from the Alexandria database"}, "values": {"static_permittivity": 15.3, "electronic_permittivity": 4.48, "ionic_permittivity": 10.8, "refractive_index": 2.12, "principal_refractive_indices": [1.929, 2.204, 2.204], "birefringence": 0.275, "reflectance_below_the_gap": 0.128, "electronic_polarisability_Å3_per_formula_unit": 12.6, "static_permittivity_tensor": [[17.2, 0, 0], [0, 17.2, 0], [0, 0, 11.4]], "electronic_permittivity_tensor": [[4.86, 0, 0], [0, 4.86, 0], [0, 0, 3.72]], "born_charges_e": [{"site": "Ni", "mean": 2.52, "tensor": [[2.38, 0.07, 0], [-0.07, 2.38, 0], [0, 0, 2.81]]}, {"site": "Ti", "mean": 5.27, "tensor": [[6.16, 0, 0], [0, 6.16, 0], [0, 0, 3.5]]}, {"site": "Te", "mean": 5.1, "tensor": [[5.97, 0, 0], [0, 5.97, 0], [0, 0, 3.38]]}, {"site": "O", "mean": -2.15, "tensor": [[-2.94, -0.42, 0.55], [-0.32, -1.89, -0.35], [0.51, -0.47, -1.61]]}], "infrared_active_frequencies_cm-1": [116, 163, 192, 193, 244, 279, 328, 371, 463, 516, 517, 588, 604, 670], "permittivity_that_each_adds": [0.96, 0.28, 0.87, 0.39, 0.0, 0.0, 4.59, 0.08, 2.18, 0.54, 0.45, 0.11, 0.3, 0.05], "other_optical_frequencies_cm-1": [92, 99, 166, 209, 294, 325, 345, 375, 379, 412, 476, 505, 528, 581, 653, 655, 657, 678, 680, 725], "highest_polar_longitudinal_frequency_cm-1": 757}, "ground_state": {"method": "r²SCAN+U", "program": "dft", "energy_above_hull_meV_per_atom": 56, "magnetic_order": "antiferromagnetic"}, "notes_on_the_results": {"notes": ["Of the 10.8 that the ions add to the mean permittivity, 4.59 comes from the vibration at 328 cm⁻¹ (kinetic energy 75% O and 19% Ti), 2.18 from that at 463 cm⁻¹ (91% O) and 0.96 from that at 116 cm⁻¹ (51% Ti and 38% Te). The polar vibrations' mean frequency, weighted by what each adds and taken over inverse squares, is 249 cm⁻¹.", "The lowest optical vibration's kinetic energy is 51% Te, 31% O and 19% Ti, and the highest one's 75% O, 13% Te and 12% Ti.", "The structure's symmetry forbids piezoelectricity.", "For comparison, the crystal was relaxed again and calculated wholly in PBEsol, with a U of 6.2 eV on Ni. Its volume there is 0.1% smaller. Its gap on the k-mesh is then 2.29 eV. That gives a mean electronic permittivity of 5.33 and a static one of 17.5, with the lowest vibration at 87 cm⁻¹. That relaxation, and any run in PBEsol with phonons or Berry phases, count in this record's times, but not in its values."]}, "run_times": {"this_property": ["r²SCAN+U finite-difference Γ-point phonons with their ground state (18 atoms, 48 k-points, spin-polarised): 3.2 min on 16 vCPUs (Intel Xeon).", "r²SCAN+U single point with Berry-phase polarisation (18 atoms, 75 k-points, spin-polarised): 20 s on 4 vCPUs (Intel Xeon).", "r²SCAN+U single point with Berry-phase polarisation, 9 runs (18 atoms, 75 k-points, spin-polarised): 10 to 21 s each on 16 vCPUs, summing to 2.3 min.", "HSE06 single point (18 atoms, 18 k-points, spin-polarised): 25 s on 16 vCPUs (Intel Xeon).", "HSE06 DFPT permittivity and Born charges with their ground state (18 atoms, 18 k-points, further k-points of its own for the field's response, spin-polarised): 4.6 min on 16 vCPUs (AMD EPYC).", "PBEsol+U single point, 2 runs (18 atoms, spin-polarised): 10 s (48 k-points) and 41 s (320 k-points) on 4 vCPUs (AMD EPYC).", "PBEsol+U relaxation (18 atoms, 48 k-points, spin-polarised, 5 steps): 10 s on 4 vCPUs (Intel Xeon 6975P-C).", "PBEsol+U single point with band energies, 2 runs (18 atoms, 320 k-points, spin-polarised): 28 s (bands at 72 k-points) and 59 s (bands at 42 k-points) on 4 vCPUs.", "PBEsol+U single point with band energies (18 atoms, 320 k-points, bands at 46 k-points, spin-polarised): 17 s on 16 vCPUs (AMD EPYC).", "PBEsol+U DFPT Γ-point phonons, permittivity and Born charges with their ground state (18 atoms, 75 k-points, further k-points of its own for the field's response, spin-polarised): 98 s on 16 vCPUs (Intel Xeon).", "Together these used 3.5 vCPU-hours."]}}